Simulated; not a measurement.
{"formula": "La2Co3", "space_group": "Cmce", "property": "surface energy and work function", "of": {"face": "(0 1 0)", "termination": "La, with Co at 0.93 Å beneath it as cut"}, "method": {"name": "r²SCAN on a slab", "program": "dft", "known_error": "In our r²SCAN tests on four faces of Fe and Ni, work functions were 0.25 to 1.0 eV too low, and Fe's mean surface energy matched measurement; other magnets' are untested."}, "notes": ["Those differ slightly, which adds to the error of any difference between the runs, and can by itself fail a check.", "The slab was started in the crystal's magnetic order, and no other was tried at the face.", "The surface stress is rough: in our test on one face of a metal, it went from 0.8 to 1.9 N/m with the mesh and the thickness.", "The moments are sizes, for each element's outermost atoms, however deep those lie. Each is within a sphere whose radius is about 0.4 of its atom's shortest bond, so a change in that bond at the face changes the value by that alone.", "The cut breaks 31.4 La–Co (3.37 to 3.66 Å) and 10.5 La–La (3.40 Å) bonds per nm², for the two new faces together.", "The slab is bare and stoichiometric. A learned potential (PET-OMat) chose its cut and starting positions, from which r²SCAN relaxed it. A reconstruction may have been missed, and no other thickness was tried.", "The remaining notes are on the crystal's structure and ground state.", "r²SCAN puts the magnetic metals Cr, Fe and Co too low in energy beside many of their compounds, so one that has been made can seem unstable, most of all where that element is among its competing phases.", "r²SCAN can give a metal moments that are too large, or that the real one lacks, and can choose the wrong order."], "values": {"surface_energy_J_per_m2": 0.53, "work_function_eV": 2.61, "tensile_surface_stress_averaged_over_directions_N_per_m": 0.5, "outer_atoms_move_out_from_slab_middle_A": {"La": 0.04}, "moment_within_spheres_of_topmost_atoms_μB": {"Co": 1.45}, "their_moment_within_spheres_in_the_crystal_μB": {"Co": 1.64}}, "structure": {"cell": {"a": 4.804, "b": 10.465, "c": 7.947}, "sites": [["La", "8f", 0, 0.1569, 0.4118], ["Co", "4a", 0, 0, 0], ["Co", "8e", 0.25, 0.4317, 0.25]], "relaxed_in": "r²SCAN", "starting_structure": "a measured one from the Crystallography Open Database", "slab": {"atoms": 20, "thickness_A": 10.5, "surface_cell": {"a": 4.8, "b": 7.95, "gamma": 90.0}}}, "ground_state": {"method": "r²SCAN", "program": "dft", "energy_above_hull_meV_per_atom": 37, "magnetic_order": "antiferromagnetic"}, "run_times": {"this_property": ["The learned potential PET-OMat, first guess at the structure, which DFT may not use (20 atoms): 9 s on 4 vCPUs (Intel Xeon).", "The learned potential PET-OMat, screening and relaxations of candidate slabs, 3 runs (at most 96 atoms): from 68 s (1 face) to 4.2 min (11 faces) on 16 vCPUs (AMD EPYC), summing to 9.2 min.", "r²SCAN relaxation in a fixed cell, 2 runs (spin-polarised, cell with vacuum): 94 s (20 atoms, 40 k-points, 5 steps) and 10 min (40 atoms, 32 k-points, 8 steps) on 16 vCPUs (AMD EPYC).", "r²SCAN single point, 3 runs (20 atoms, spin-polarised): from 72 s (84 k-points, cell with vacuum) to 1.8 min (588 k-points) on 16 vCPUs (AMD EPYC), summing to 4.6 min.", "r²SCAN single point (40 atoms, 72 k-points, spin-polarised, cell with vacuum): 74 min on 16 vCPUs (AMD EPYC).", "r²SCAN relaxation in a fixed cell, unfinished, 2 runs (60 atoms, 16 k-points, spin-polarised, cell with vacuum): 5.0 h each on 16 vCPUs (AMD EPYC).", "Together these used 186 vCPU-hours.", "These runs were for 4 cuts of its faces together."]}}